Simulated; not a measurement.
{"formula": "TiVW", "space_group": "P4/nmm", "property": "Bader charges", "method": {"name": "r²SCAN, with Bader's analysis of the density", "program": "our DFT code", "known_error": "In our tests on over 100 crystals, our DFT code's and VASP's mean charges of an element differed by 0.01 e in the median, and by about 0.3 e at most, in perchlorates, where our DFT code's match a calculation with all the electrons."}, "notes": ["A Bader charge is not an oxidation state: in a salt it's usually smaller, and in an alloy it also counts how the atoms share the space.", "Our own script averages the atoms' charges, and gives any maximum of the density on a bond between two like atoms of a non-metal or metalloid to those atoms.", "Electrons between the atoms, as in an electride, count as an atom's unless the density has a maximum there.", "The values leave out spin–orbit coupling.", "The remaining notes are on the crystal's structure and ground state.", "r²SCAN can give a metal moments that are too large, or that the real one lacks, and can choose the wrong order."], "values": {"mean_charges_e": {"Ti": 0.86, "V": 0.54, "W": -1.4}, "mean_basin_volumes_Å3": {"Ti": 12.4, "V": 11.5, "W": 22.2}}, "structure": {"origin_choice": 2, "cell": {"a": 3.113, "c": 9.509}, "sites": [["Ti", "2c", 0.25, 0.25, 0.1007], ["V", "2c", 0.25, 0.25, 0.4194], ["W", "2c", 0.25, 0.25, 0.732]], "relaxed_in": "r²SCAN", "starting_structure": "a calculated one from the Alexandria database"}, "ground_state": {"method": "r²SCAN", "program": "our DFT code", "energy_above_hull_meV_per_atom": 77, "magnetic_order": "antiferromagnetic"}, "run_times": {"this_property": ["Our DFT code, r²SCAN single point with Bader charges (12 atoms, 484 k-points, spin-polarised): 43 s on 16 vCPUs (Intel Xeon)."]}}